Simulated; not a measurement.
{"material": "amorphous SiO₂/largely crystalline HfO₂ with an oxide layer of 75% Ho and 25% Ce", "family": "dipole layers between amorphous silica and largely crystalline hafnia", "design": {"dopant": "Ho", "codopant": "Ce", "share": 25}, "added_cations_1e14_per_cm2": {"Ce": 1.81, "Ho": 5.44}, "method": "Learned potentials made this structure. NEP89 quenched the two films, and PET-MAD relaxed them, and then, with every mass set to 25 u, melted the middle of the stack at 5000 K, held it at 3200 K for 4.5 ps, cooled it to 1400 K in 9 ps and then to 100 K, and relaxed it. r²SCAN in our DFT code at 500 eV (PAW, Γ point, dipole correction) then relaxed it for up to 12 steps, towards 0.12 eV/Å. Atoms tagged 0 stayed where the potentials put them, and those tagged 2 moved as one body. The undoped stacks' and crystalline oxides' values were calculated beforehand in our DFT code, with the same PAW files. A threshold shift is the vacuum step of a blank, which is the same stack with a layer of HfO₂, less this stack's. The learned potential is poor for open 4f shells, so it melted Y in place of Ho, and only the DFT relaxation tells the two apart. There Ho is trivalent, with its 4f electrons held in the core, so their levels are left out of the gap.", "check_against_measurements": "This method missed its check: for six elements, differences between mean shifts were 0.32 V off, where 0.25 was allowed and predicting no change gives 0.44. That supports a large change's direction, and not its size. The other quantities are unchecked. No measured shift was compared for Ce. No measured shift was compared for Ho.", "limits": "There is no silicon channel, gate metal or fixed charge, and the layer was put at the interface by hand. The potentials have no explicit long-range electrostatics. PET-MAD's energies favour large dipoles more than r²SCAN's do, so it probably exaggerates differences between layers. The slab's free faces can set its gap. The melt's height is fixed by an assumed volume for each oxide, which the added thickness mostly repeats.", "note": "This is one small glass. Its step scatters from glass to glass by 0.6 to 1.2 V, depending on the layer, so only the mean of many is a prediction. A state's shares are as our DFT code divides it among the atoms, and another division would give other shares.", "caution": "Some of these results are doubtful; see the notes after them.", "zero_of_the_shifts": "The blank only adds HfO₂ to HfO₂, which should shift nothing, yet its vacuum step lies 0.26 ± 0.05 V from that of the stack with no layer, for an unknown cause. So the zero of these shifts is unsure by about that much, and those from the blank were mostly more negative than the measured ones.", "threshold_shift_of_all_cells_V": {"mean": -0.411, "standard_error": 0.067, "cells": 126, "mean_from_the_stack_with_no_layer": -0.133}, "r2SCAN": {"vacuum_step_hafnia_less_silica_eV": -1.212, "slab_gap_eV": 1.084, "highest_filled_state_shares": {"Si": 0.0, "O": 0.93, "Hf": 0.01, "Ho": 0.05, "Ce": 0.0}, "lowest_empty_state_shares": {"Si": 0.0, "O": 0.05, "Hf": 0.0, "Ho": 0.0, "Ce": 0.95}, "threshold_shift_V": -0.567, "largest_force_left_eV_per_angstrom": 0.485, "dopants": {"Ce": {"effective_coordination_number": 4.69, "oxygen_bond_angstrom": 2.228, "share_of_its_oxygens_on_Si": 0.2, "share_of_its_oxygens_on_Hf": 0.8}, "Ho": {"effective_coordination_number": 4.67, "oxygen_bond_angstrom": 2.204, "share_of_its_oxygens_on_Si": 0.36, "share_of_its_oxygens_on_Hf": 0.68}}, "Si_O_Si_bridges": 41, "oxygens_on_one_Si": 14, "O_O_bonds": 0}, "structure_from_the_learned_potentials": {"cell_angstrom": [10.5, 10.5, 29.0], "elements": "Si O O Si O O O O O O O O O O Si O O O O Si O Si O Si O O O Si O O Si O Si Si O O O O O Si O O Si Si Si Si Si O O O O O O Si Si O O O Si Si Si Si O O O O O O Si Si O O O O O Hf O O Hf Hf O O O Hf Hf O Hf O Hf O O Hf O O O O O O O O O O Hf Hf O Hf O Hf Hf Hf O O Hf O O O O O O O O Hf O O O O O O Hf O O Hf O Hf Hf O Hf O Hf Hf Hf O O O Ho O Ho O O O Ce O Ho O O O Ce O Ho Ho O Ho O O O", "tags": "011000001100101101111111010100100110011011101011111001101100001100000110122221121212221222111222221221211121111121112211121121211222111122212122111111111111111111111", "positions_angstrom": [[5.218, 5.362, 7.848], [0.292, 4.481, 9.418], [8.277, 3.578, 9.194], [4.324, 3.213, 5.959], [1.137, 1.319, 5.774], [6.629, 0.207, 5.977], [0.399, 10.289, 7.929], [4.559, 6.758, 7.289], [6.807, 4.657, 11.625], [2.615, 1.656, 12.726], [2.836, 3.386, 5.317], [2.194, 7.564, 6.505], [1.147, 8.675, 9.8], [7.838, 1.337, 8.094], [1.002, 3.04, 9.072], [8.406, 5.941, 9.75], [4.456, 1.588, 6.088], [9.101, 9.133, 9.666], [6.852, 7.222, 11.18], [9.077, 1.762, 12.293], [5.672, 5.539, 9.411], [4.353, 9.852, 9.242], [4.439, 7.443, 12.224], [7.208, 4.164, 13.133], [0.028, 6.51, 5.356], [1.379, 7.861, 18.344], [10.154, 7.907, 7.51], [9.077, 6.772, 13.645], [5.563, 3.87, 5.083], [4.366, 4.037, 7.381], [1.439, 1.829, 11.671], [4.326, 9.26, 6.136], [7.028, 4.199, 5.784], [9.273, 4.845, 8.936], [8.013, 8.018, 13.898], [3.38, 8.829, 8.501], [7.637, 2.713, 5.993], [5.384, 9.021, 10.139], [2.334, 7.263, 14.077], [1.472, 2.885, 6.053], [0.506, 9.824, 15.7], [9.041, 0.372, 13.097], [5.65, 8.248, 11.523], [0.607, 7.782, 6.186], [3.296, 8.139, 13.207], [0.201, 0.11, 6.307], [1.931, 9.701, 10.77], [9.224, 7.96, 18.48], [0.044, 2.477, 12.211], [8.163, 2.871, 13.009], [10.362, 2.046, 16.271], [1.792, 2.91, 7.645], [9.182, 0.542, 5.996], [6.939, 5.754, 10.443], [8.686, 2.013, 9.277], [9.522, 5.233, 7.406], [5.956, 3.617, 14.009], [3.269, 0.051, 10.223], [10.381, 8.952, 8.742], [7.81, 1.194, 6.492], [5.103, 0.162, 6.529], [3.623, 8.076, 7.075], [10.26, 2.006, 8.949], [8.447, 1.428, 10.779], [5.194, 0.178, 8.137], [0.514, 9.245, 5.472], [6.644, 5.122, 7.08], [0.252, 3.848, 5.58], [9.777, 5.136, 5.819], [0.129, 8.412, 19.228], [1.927, 2.656, 10.335], [8.309, 4.967, 5.097], [3.671, 2.063, 19.933], [5.411, 8.572, 22.093], [5.412, 5.853, 21.908], [1.914, 7.108, 23.49], [1.914, 5.854, 21.908], [2.023, 5.005, 18.19], [8.916, 6.155, 19.856], [5.409, 1.852, 23.482], [7.21, 10.078, 20.261], [3.659, 0.559, 23.846], [3.647, 10.016, 20.255], [7.16, 9.69, 22.378], [0.162, 4.445, 22.396], [1.908, 3.327, 22.1], [6.347, 8.944, 14.645], [7.158, 2.999, 23.916], [8.908, 1.852, 23.484], [8.911, 3.33, 22.103], [6.963, 2.122, 19.944], [3.603, 3.614, 18.52], [7.208, 4.823, 20.161], [7.16, 8.254, 23.912], [1.904, 0.604, 21.895], [8.915, 5.858, 21.914], [8.908, 0.605, 21.895], [1.913, 8.574, 22.092], [8.598, 0.074, 18.109], [0.159, 2.999, 23.917], [5.409, 0.601, 21.894], [0.208, 9.831, 20.015], [3.661, 4.442, 22.388], [2.013, 0.882, 19.65], [0.118, 4.787, 20.175], [5.528, 6.327, 19.887], [3.663, 8.256, 23.911], [1.94, 6.122, 19.829], [4.759, 6.016, 16.585], [7.244, 8.984, 18.502], [3.312, 7.327, 16.661], [6.694, 4.781, 16.514], [5.412, 7.106, 23.491], [3.703, 7.218, 19.851], [7.513, 8.895, 16.365], [5.194, 5.005, 18.455], [7.158, 0.558, 23.851], [3.664, 5.811, 23.863], [2.468, 9.056, 12.144], [0.878, 0.354, 11.17], [3.906, 1.513, 15.296], [3.662, 9.69, 22.375], [5.817, 7.385, 17.963], [4.066, 4.119, 16.346], [7.162, 5.811, 23.869], [3.492, 4.689, 20.306], [8.912, 8.577, 22.1], [0.264, 1.874, 19.847], [7.09, 3.596, 18.355], [5.412, 3.326, 22.097], [0.169, 5.811, 23.872], [1.908, 1.852, 23.483], [6.315, 0.463, 14.757], [5.363, 0.915, 19.766], [5.488, 2.687, 15.792], [7.249, 7.417, 20.006], [0.163, 9.692, 22.376], [0.156, 0.557, 23.852], [8.914, 7.109, 23.497], [8.828, 1.139, 19.799], [7.161, 4.444, 22.394], [2.299, 10.365, 17.928], [3.659, 3.0, 23.912], [0.166, 8.255, 23.91], [0.239, 3.539, 18.238], [6.303, 9.386, 12.483], [1.235, 7.801, 15.859], [8.108, 5.404, 13.79], [8.795, 5.271, 18.014], [7.39, 2.294, 16.468], [7.924, 6.465, 16.307], [9.898, 6.658, 15.08], [3.713, 8.773, 18.308], [5.312, 2.45, 17.971], [5.871, 7.01, 15.241], [4.2, 9.192, 14.136], [8.796, 0.722, 15.93], [5.534, 10.087, 18.255], [1.833, 1.027, 16.14], [4.466, 0.752, 13.385], [9.792, 7.218, 12.315], [8.708, 9.061, 11.767], [2.079, 2.365, 17.967], [0.156, 7.263, 20.39], [8.825, 2.748, 18.584]]}, "structure_after_r2SCAN": {"cell_angstrom": [10.5, 10.5, 29.0], "elements": "Si O O Si O O O O O O O O O O Si O O O O Si O Si O Si O O O Si O O Si O Si Si O O O O O Si O O Si Si Si Si Si O O O O O O Si Si O O O Si Si Si Si O O O O O O Si Si O O O O O Hf O O Hf Hf O O O Hf Hf O Hf O Hf O O Hf O O O O O O O O O O Hf Hf O Hf O Hf Hf Hf O O Hf O O O O O O O O Hf O O O O O O Hf O O Hf O Hf Hf O Hf O Hf Hf Hf O O O Ho O Ho O O O Ce O Ho O O O Ce O Ho Ho O Ho O O O", "tags": "011000001100101101111111010100100110011011101011111001101100001100000110122221121212221222111222221221211121111121112211121121211222111122212122111111111111111111111", "positions_angstrom": [[5.218, 5.362, 7.848], [0.276, 4.494, 9.418], [8.256, 3.614, 9.168], [4.324, 3.213, 5.959], [1.137, 1.319, 5.774], [6.629, 0.207, 5.977], [0.399, 10.289, 7.929], [4.559, 6.758, 7.289], [6.872, 4.752, 11.571], [2.52, 1.879, 12.76], [2.836, 3.386, 5.317], [2.194, 7.564, 6.505], [1.112, 8.706, 9.819], [7.838, 1.337, 8.094], [0.974, 3.052, 9.057], [8.417, 6.001, 9.7], [4.456, 1.588, 6.088], [9.105, 9.201, 9.657], [6.825, 7.302, 11.056], [8.99, 1.955, 12.318], [5.664, 5.538, 9.4], [4.279, 9.927, 9.23], [4.677, 7.81, 12.466], [7.186, 4.408, 13.125], [0.028, 6.51, 5.356], [1.074, 8.802, 18.366], [10.154, 7.907, 7.51], [9.044, 7.0, 13.752], [5.563, 3.87, 5.083], [4.366, 4.037, 7.381], [1.36, 1.925, 11.68], [4.326, 9.26, 6.136], [7.028, 4.199, 5.784], [9.265, 4.868, 8.93], [7.984, 8.227, 14.088], [3.38, 8.829, 8.501], [7.637, 2.713, 5.993], [5.283, 9.22, 10.233], [2.623, 7.788, 14.288], [1.472, 2.885, 6.053], [0.787, 10.41, 15.538], [9.005, 0.601, 13.168], [5.808, 8.448, 11.509], [0.607, 7.782, 6.186], [3.448, 8.612, 13.224], [0.201, 0.11, 6.307], [1.898, 9.784, 10.73], [8.915, 8.856, 18.47], [-0.036, 2.624, 12.148], [8.11, 3.066, 13.117], [10.102, 2.684, 16.147], [1.792, 2.91, 7.645], [9.182, 0.542, 5.996], [6.945, 5.842, 10.379], [8.652, 2.05, 9.276], [9.522, 5.233, 7.406], [5.805, 3.984, 13.886], [3.122, 0.176, 10.075], [10.381, 8.952, 8.742], [7.81, 1.194, 6.492], [5.103, 0.162, 6.529], [3.623, 8.076, 7.075], [10.232, 2.013, 8.968], [8.376, 1.551, 10.816], [5.194, 0.178, 8.137], [0.514, 9.245, 5.472], [6.644, 5.122, 7.08], [0.252, 3.848, 5.58], [9.777, 5.136, 5.819], [-0.195, 9.369, 19.207], [1.892, 2.678, 10.326], [8.309, 4.967, 5.097], [3.366, 3.065, 19.914], [5.071, 9.574, 22.07], [5.072, 6.854, 21.886], [1.575, 8.109, 23.467], [1.574, 6.855, 21.886], [1.657, 5.975, 18.17], [8.602, 7.157, 19.871], [5.069, 2.854, 23.459], [6.884, 11.035, 20.216], [3.32, 1.56, 23.824], [3.338, 11.03, 20.24], [6.82, 10.691, 22.356], [-0.178, 5.446, 22.373], [1.569, 4.329, 22.077], [6.362, 9.514, 14.391], [6.818, 4.001, 23.893], [8.568, 2.854, 23.462], [8.571, 4.332, 22.08], [6.685, 3.086, 19.965], [3.25, 4.6, 18.505], [6.871, 5.797, 20.181], [6.82, 9.255, 23.89], [1.565, 1.605, 21.872], [8.575, 6.86, 21.892], [8.568, 1.607, 21.873], [1.573, 9.576, 22.069], [8.25, 0.945, 18.035], [-0.181, 4.0, 23.895], [5.07, 1.603, 21.872], [-0.179, 10.81, 19.966], [3.321, 5.444, 22.366], [1.7, 1.903, 19.658], [-0.226, 5.763, 20.136], [5.178, 7.318, 19.873], [3.323, 9.257, 23.888], [1.607, 7.116, 19.804], [4.479, 6.997, 16.594], [6.909, 9.903, 18.451], [3.065, 8.291, 16.803], [6.383, 5.568, 16.511], [5.072, 8.107, 23.468], [3.375, 8.218, 19.854], [7.353, 9.575, 16.291], [4.873, 5.98, 18.45], [6.818, 1.559, 23.828], [3.324, 6.812, 23.841], [2.478, 9.065, 12.02], [0.826, 0.396, 11.251], [3.797, 2.374, 15.389], [3.322, 10.692, 22.352], [5.508, 8.341, 17.95], [3.702, 5.124, 16.344], [6.822, 6.812, 23.846], [3.15, 5.687, 20.274], [8.572, 9.578, 22.078], [-0.085, 2.867, 19.816], [6.797, 4.583, 18.479], [5.072, 4.328, 22.074], [-0.171, 6.813, 23.849], [1.568, 2.854, 23.46], [6.394, 0.973, 14.514], [5.056, 1.886, 19.741], [5.167, 3.76, 15.881], [6.916, 8.389, 19.995], [-0.177, 10.694, 22.354], [-0.184, 1.559, 23.829], [8.574, 8.11, 23.474], [8.508, 2.039, 19.716], [6.821, 5.446, 22.371], [1.964, 11.329, 17.974], [3.319, 4.001, 23.89], [-0.174, 9.256, 23.888], [-0.095, 4.462, 18.262], [6.7, 9.534, 12.305], [1.165, 8.404, 15.794], [8.068, 5.64, 13.78], [8.423, 6.165, 18.083], [7.003, 3.018, 16.285], [7.736, 7.292, 16.305], [9.823, 6.992, 15.215], [3.387, 9.776, 18.338], [5.029, 3.446, 17.999], [5.674, 7.787, 15.241], [4.296, 9.916, 13.832], [8.382, 1.576, 15.81], [5.22, 11.047, 18.226], [1.598, 1.791, 16.093], [4.487, 1.631, 13.57], [9.789, 7.479, 12.449], [8.929, 9.358, 11.762], [1.75, 3.327, 17.938], [-0.168, 8.259, 20.414], [8.474, 3.592, 18.394]]}, "notes_on_the_results": {"known_limit": "Where our DFT code holds a lanthanide's 4f shell in the core, it uses pslibrary's PAW files with an added f projector. That projector was set by agreement with VASP, so a repeat in VASP isn't wholly independent. "}, "run_times": ["melt and quench of 2 cells with the learned potential PET-MAD, 64 runs (165 atoms): 2,097 to 5,542 s each on 4 vCPUs (AMD EPYC, Intel Xeon).", "r²SCAN relaxation in our DFT code, 128 runs (165 atoms): 341 to 6,477 s each on 16 vCPUs (AMD EPYC, Intel Xeon).", "HSE06 single point in our DFT code, 4 runs (165 atoms): 601 to 777 s each on 16 vCPUs (AMD EPYC)."]}